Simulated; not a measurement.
{"formula": "BeS", "space_group": "F-43m", "property": "relaxed structure and ground state", "method": {"name": "MS2", "program": "VASP 6.6.1", "in_general": "The crystal is relaxed with density functional theory in VASP, a plane-wave PAW code, using MS2, a meta-GGA functional, with spin. DFT starts from a learned potential's guess (PET-MAD or PET-OMat) where that lies near the starting structure, and from the starting structure too where the guess goes far. A few collinear magnetic orders are tried wherever a moment survives, and the relaxation keeps the starting symmetry unless such an order lowers it. All this is at 0 K, for perfectly ordered crystals, without zero-point energy, spin–orbit coupling, a Hubbard U or long-range dispersion forces. VASP gives the energies, forces and stresses, and our own optimiser moves the atoms and the cell, with the stress corrected for the finite cutoff. In our tests, runs on one structure settled in states up to 0.17 eV per atom apart, and volumes were up to 8% too small."}, "structure": {"cell": {"a": 4.849}, "sites": [["Be", "4a", 0, 0, 0], ["S", "4c", 0.25, 0.25, 0.25]], "relaxed_in": "MS2", "starting_structure": "a measured one from the Crystallography Open Database", "before_relaxation": {"space_group": "F-43m", "cell": {"a": 4.85}, "sites": [["Be", "4a", 0, 0, 0], ["S", "4c", 0.25, 0.25, 0.25]]}}, "values": {"volume_Å3_per_atom": 14.26, "density_g_per_cm3": 2.39, "formation_energy_eV_per_atom": -1.23, "band_gap_eV": 3.64, "least_direct_gap_eV": 6.28, "magnetic_order": "none"}, "measured": ["Measured at an unlisted temperature: a = 4.850 Å (Wyckoff, Crystal Structures, volume 1, 1963; COD 9008836). That cell is probably in the old kX units, and so may be 0.2% too short. The relaxed volume is 0.1% smaller."], "notes_on_the_results": {"notes": ["Relaxed BeS: space group F-43m, 2 atoms in the primitive cell, 14.26 Å³ per atom, 2.39 g/cm³", "Neighbours: Be has 4 S at 2.10 Å [BeS₄ tetrahedron]. S has 4 Be at 2.10 Å. The shortest Be–Be distance is 3.43 Å.", "Formation energy: −1.230 eV per atom, from hcp Be (space group P6_3/mmc) and orthorhombic S₈ (space group Fddd).", "Magnetism: no moments survive from a start with parallel spins.", "Band gap (MS2): 3.64 eV, indirect, from Γ to X. The least direct gap is 6.28 eV, at X."]}, "run_times": {"this_calculation": ["VASP, MS2 single point, 2 runs (2 atoms): 7 s (6×6×6 k-mesh, spin-polarised, light settings) and 9 s (9×9×9 k-mesh) on 4 vCPUs (Intel Xeon).", "The learned potential PET-OMat, finite-difference Hessian to precondition DFT's relaxation (2 atoms): 7 s on 4 vCPUs (Intel Xeon).", "VASP, MS2 relaxation (2 atoms, 6×6×6 k-mesh, 3 steps): 16 s on 4 vCPUs (Intel Xeon).", "VASP, MS2 single point with band energies (2 atoms, 7×7×7 k-mesh, bands at 79 k-points): 22 s on 4 vCPUs (Intel Xeon).", "Together these used 4.1 vCPU-minutes."]}}